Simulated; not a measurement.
{"formula": "V2CoGa", "space_group": "P4/mmm", "property": "magnetocrystalline anisotropy and orbital moments", "method": {"name": "r²SCAN with spin–orbit coupling, in the projected form, by second variation, summed by tetrahedra", "program": "dft", "known_error": "On 20 ferromagnetic metals in our tests, given their measured structures and orders, it had the measured easy direction for 16 and the anisotropy constant within a factor of two for 10, but another order can reverse its sign. r²SCAN has no unique form for spins that can tilt. On 60 random magnets with small cells, in the DFT code but with smearing, older PAW data and coarser k-meshes, the spin–orbit part in its multicollinear form, which we trust less, differed from the projected form's by a median of 21%, and had the other sign for 6. In the projected form, second variation came within 10% of self-consistent runs for 56 of the 58 of those that had both."}, "notes": ["The anisotropy is for 0 K, and includes the dipolar energy. We haven't tested the orbital moments against measurements.", "The remaining notes are on the crystal's structure and ground state.", "r²SCAN puts the magnetic metals Cr, Fe and Co too low in energy beside many of their compounds, so one that has been made can seem unstable, most of all where that element is among its competing phases.", "r²SCAN can give a metal moments that are too large, or that the real one lacks, and can choose the wrong order."], "structure": {"cell": {"a": 3.62, "c": 3.885}, "sites": [["V", "2e", 0, 0.5, 0.5], ["Co", "1a", 0, 0, 0], ["Ga", "1c", 0.5, 0.5, 0]], "relaxed_in": "r²SCAN", "starting_structure": "a calculated one from the Alexandria database"}, "values": {"anisotropy_constant_MJ_per_m3": 0.12, "anisotropy_energy_meV_per_magnetic_atom": 0.037, "easy_axis": "c", "direction_is_clear_of_the_k_point_error": true, "orbital_moments_μB": {"spins along c": {"Co": 0.068}, "spins along a": {"Co": 0.059}}}, "ground_state": {"method": "r²SCAN", "program": "dft", "energy_above_hull_meV_per_atom": 67, "magnetic_order": "antiferromagnetic"}, "notes_on_the_results": {"notes": ["In the calculated order, spins are opposed in all of the Co–Co pairs at 3.62 Å and in all at 3.88 Å. The real crystal's pattern can be another.", "Spin–orbit coupling is added to the collinear state by second variation. In r²SCAN the spin moments within atomic spheres are Co ±1.62 μB.", "The easy axis is c. Spins at right angles to it, along a, cost 0.0370 meV per magnetic atom more, so K = 0.116 MJ/m³, to within about 0.008 from the k-points and how they are summed.", "In meV per magnetic atom, the energy along a less that along c is made of +0.0367 from spin–orbit coupling in second variation with smearing, −0.0012 from removing the smearing and +0.0014 from the dipolar fields between the atoms (without a sample's shape). Half the change in each element's spin–orbit energy is V −0.0316, Co +0.0359, Ga +0.0324. That splits what two elements cause together equally between them, and would add up to the first part if second order were exact.", "Orbital moments are means over a site's atoms, projected on orthogonalised (Löwdin) atomic orbitals, in second variation, and positive where parallel to the atom's spin.", "The dipolar part is summed over the spin density of the run without spin–orbit coupling. It leaves out each atom's field on itself, taking an atom to be all the points that lie nearest to it. With touching spheres as the atoms, it would be +0.0009 meV per magnetic atom, in place of +0.0014.", "In its projected form, r²SCAN sees the spin density only along the direction that is being tested, so a tilt of the spins away from that direction has no exchange field.", "The finest k-mesh has 3,456 points. The directions' energies are summed on it by tetrahedra, which have no smearing but converge more slowly with the k-mesh. The density, the spin and orbital moments and the elements' shares have a Gaussian smearing of 0.1 eV. The PAW data and the cutoff, of 561 eV, are the defaults of the DFT code."]}, "run_times": {"this_property": ["r²SCAN single point (8 atoms, 432 k-points, spin-polarised): 11 s on 4 vCPUs (Intel Xeon).", "NumPy and SciPy, dipolar sum over the spin density: 2 s on 4 vCPUs (Intel Xeon).", "r²SCAN single point with force-theorem magnetic anisotropy, continued from the converged state (8 atoms, 432 k-points, 3,456-point k-mesh for the non-self-consistent bands, spin-polarised): 2.0 min on 4 vCPUs (Intel Xeon).", "Together these used 8.8 vCPU-minutes."]}}